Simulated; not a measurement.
{"formula": "CsKGa2Cl8", "space_group": "R-3", "property": "relaxed structure and formation energy", "method": {"name": "r²SCAN+rVV10", "program": "dft"}, "notes": ["A learned potential took the relaxation's first steps, and DFT finished it. No distortion of lower symmetry was looked for, except any that an order of spins or orbitals brings, so the crystal may be unstable against one.", "The hull is built from a list of measured and predicted phases of these elements, in the same method. Most of those were relaxed by a learned potential and then loosely by DFT, which in a few left the potential's cell as it was.", "A label such as Cl1 counts that element's sites, in the structure's order.", "The formation energy is relative to bcc Cs, bcc K, α-Ga and Cl₂ molecules.", "Our list of phases has no other structure of this formula, so none was compared.", "The gap of a halide in r²SCAN+rVV10 is typically 25 to 35% too narrow, by our tests."], "values": {"formation_energy_eV_per_atom": -1.812, "energy_above_hull_meV_per_atom": 5, "cohesive_energy_eV_per_atom": 3.33, "band_gap_eV": 5.32, "gap_is_direct": true, "least_direct_gap_eV": 5.32, "density_g_per_cm3": 2.75, "volume_Å3_per_atom": 29.98, "magnetic_order": "none", "dimensions_of_bonding": 3, "is_polar": false, "nearest_neighbours_Å": {"Ga–Cl": 2.18, "K–Cl": 3.13, "Cs–Cl": 3.57}, "neighbours": {"Cs": "12 Cl (6 at 3.57 and 6 at 3.84 Å) [CsCl₁₂ cuboctahedron]", "K": "6 Cl at 3.13 Å [KCl₆ octahedron]", "Ga": "4 Cl at 2.18 Å [GaCl₄ tetrahedron]", "Cl1": "1 Ga at 2.18 Å and 3 Cs at 3.84 Å", "Cl2": "1 Ga at 2.18 Å, 1 K at 3.13 Å and 1 Cs at 3.57 Å"}, "lowest_mixture_of_other_formulas": [{"formula": "CsGaCl4", "space_group": "Pnma", "share_of_atoms": 0.5, "formation_energy_eV_per_atom": -1.846, "structure_is_from": "the Materials Project"}, {"formula": "KGaCl4", "space_group": "P2_1/c", "share_of_atoms": 0.5, "formation_energy_eV_per_atom": -1.789, "structure_is_from": "the Materials Project"}], "energy_above_that_mixture_meV_per_atom": 5}, "structure": {"cell": {"a": 6.654, "c": 28.151}, "sites": [["Cs", "3a", 0, 0, 0], ["K", "3b", 0, 0, 0.5], ["Ga", "6c", 0, 0, 0.2556], ["Cl", "6c", 0, 0, 0.3331], ["Cl", "18f", 0.0007, 0.387, 0.4369]], "relaxed_in": "r²SCAN+rVV10", "before_relaxation": {"source": "a calculated one from the Alexandria database", "space_group": "R-3", "cell": {"a": 6.909, "c": 29.831}, "sites": [["Cs", "3a", 0, 0, 0], ["K", "3b", 0, 0, 0.5], ["Ga", "6c", 0, 0, 0.2538], ["Cl", "6c", 0, 0, 0.3277], ["Cl", "18f", 0.0103, 0.3901, 0.4364]]}}, "notes_on_the_results": {"notes": ["No moments survive from a start with parallel spins.", "The band gap is direct, at Γ."], "on_the_method": {"known_error": "On compounds with a large volume per atom in our tests, it missed measured formation enthalpies by 0.06 eV per atom and volumes by 1.7% on average. Its competing phases and elements may have used any of our builds. Put on one zero, their energies agreed within 0.13 meV per atom in nine of ten, but about one magnetic run in fifty ended in another state."}}, "run_times": {"relaxation_and_ground_state": ["The learned potential PET-MAD, first guess at the structure, which DFT may not use (12 atoms): 9 s on 4 vCPUs (Intel Xeon).", "r²SCAN+rVV10 single point, 2 runs (12 atoms): 6 s (32 k-points, spin-polarised) and 12 s (108 k-points) on 4 vCPUs.", "r²SCAN+rVV10 relaxation (12 atoms, 32 k-points, 6 steps): 6 s on 16 vCPUs (Intel Xeon).", "r²SCAN+rVV10 single point with band energies (12 atoms, 32 k-points, bands at 50 k-points): 8 s on 16 vCPUs (Intel Xeon).", "r²SCAN+rVV10 single point with band energies (12 atoms, 32 k-points, bands at 3 k-points): 5 s on 4 vCPUs (AMD EPYC).", "Together these used 5.9 vCPU-minutes."]}}